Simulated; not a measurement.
{"formula": "Tl2Mn2TiS6", "space_group": "C2/m", "property": "band gap", "method": {"name": "HSE06, without phonons or spin–orbit coupling", "program": "dft", "known_error": "In our tests HSE06 and r²SCAN disagreed on which magnets are half-metals, as on Co₂MnSi and Co₂FeSi, and we have no test of one spin's gap against measurement."}, "notes": ["HSE06 exaggerates a metal's splitting of the spins, and can make a half-metal of one that really has no such gap, or no moments.", "The calculation keeps the crystal's symmetry, so it could miss a gap that needs orbitals or charges to order, or atoms to pair.", "The remaining notes are on the crystal's structure and ground state.", "Without a U, r²SCAN can turn an insulating sulfide or selenide with moments into a metal, as r²SCAN did GaV₄S₈ in our tests, though most such metals had no gap in HSE06 either.", "r²SCAN can give a metal moments that are too large, or that the real one lacks, and can choose the wrong order."], "structure": {"cell": {"a": 6.145, "b": 10.658, "c": 7.75, "beta": 104.91}, "sites": [["Tl", "4g", 0, 0.1659, 0], ["Mn", "4h", 0, 0.3323, 0.5], ["Ti", "2c", 0, 0, 0.5], ["S", "4i", 0.2735, 0, 0.3198], ["S", "8j", 0.2263, 0.165, 0.6797]], "relaxed_in": "r²SCAN", "starting_structure": "a calculated one from the Alexandria database"}, "values": {"band_gap_eV": 0.0, "gap_of_one_spin_eV": 1.54}, "ground_state": {"method": "r²SCAN", "program": "dft", "energy_above_hull_meV_per_atom": 35, "band_gap_eV": 0.0, "band_gap_with_spin_orbit_eV": 0.0, "magnetic_order": "ferromagnetic"}, "notes_on_the_results": {"notes": ["It is a half-metal in HSE06: the minority spin has a gap of 1.54 eV, with the Fermi level about 0.3 eV above the gap's lower edge.", "In r²SCAN it is a half-metal too."]}, "run_times": {"this_property": ["HSE06 single point with band energies (11 atoms, 80 k-points, bands at 14 k-points, spin-polarised): 47 s on 16 vCPUs (AMD EPYC).", "HSE06 single point with band energies (11 atoms, 80 k-points, bands at 14 k-points, spin-polarised): 40 s on 32 vCPUs (AMD EPYC).", "PBEsol+U single point, 2 runs (11 atoms, 12 k-points, spin-polarised): 4 s each on 4 vCPUs (AMD EPYC).", "PBEsol+U search for the lowest filling of the orbitals (11 atoms, 12 k-points, spin-polarised, light settings): 3 s on 4 vCPUs (AMD EPYC).", "Together these used 35 vCPU-minutes."]}}